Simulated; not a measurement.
{"formula": "Ca2RuP4", "space_group": "Pbca", "property": "elastic stiffness", "method": {"name": "r²SCAN, from the stresses under strains of about 1% with the atoms relaxed, at 0 K", "program": "dft", "known_error": "In our tests of r²SCAN on semiconductors and insulators without moments, the bulk modulus was typically 6% from the measured one (167 crystals), and the shear modulus 4%, mostly too high (57). The strained cells have tetrahedra with Blöchl's correction."}, "notes": ["The constants are the independent ones, in Voigt's notation, with x along a and y in the plane of a and b.", "The first three moduli are a polycrystal's, as Hill's means of Reuss's and Voigt's bounds, and they give the sound speeds and the Debye temperature. The hydrostatic bulk modulus is a single crystal's, in the limit of zero pressure. The minimum conductivity is Cahill's estimate of what vibrations alone would carry in the same solid fully disordered, at high temperature, and isn't the crystal's.", "An elastically stable crystal can still have unstable vibrations."], "caution": "The crystal's structure or ground state is in some doubt; see the notes after the results.", "values": {"bulk_modulus_GPa": 89.9, "shear_modulus_GPa": 57.3, "young_modulus_GPa": 142, "poisson_ratio": 0.24, "elastically_stable": true, "elastic_constants_GPa": {"C11": 230, "C12": 40.1, "C13": 24.7, "C22": 217, "C23": 37.2, "C33": 167, "C44": 37.7, "C55": 35.5, "C66": 63.8}, "density_g_per_cm3": 3.74, "hydrostatic_bulk_modulus_GPa": 88.9, "bulk_modulus_bounds_GPa": [88.9, 90.9], "shear_modulus_bounds_GPa": [53.0, 61.6], "universal_anisotropy_index": 0.83, "bulk_over_shear_modulus": 1.57, "young_moduli_along_x_y_z_GPa": [221, 203, 159], "linear_compressibilities_along_x_y_z_per_TPa": [3.27, 3.19, 4.79], "longitudinal_sound_speed_km_per_s": 6.66, "transverse_sound_speed_km_per_s": 3.91, "mean_sound_speed_km_per_s": 4.34, "debye_temperature_K": 481, "minimum_lattice_thermal_conductivity_W_per_m_K": 1.1}, "structure": {"cell": {"a": 5.973, "b": 5.978, "c": 15.155}, "sites": [["Ca", "8c", 0.0044, 0.2192, 0.3368], ["Ru", "4a", 0, 0, 0], ["P", "8c", 0.0041, 0.2208, 0.1434], ["P", "8c", 0.1338, 0.1322, 0.5197]], "relaxed_in": "r²SCAN", "starting_structure": "a calculated one from the Alexandria database"}, "ground_state": {"method": "r²SCAN", "program": "dft", "energy_above_hull_meV_per_atom": 67, "magnetic_order": "none"}, "notes_on_the_results": {"notes": ["The remaining notes are on the crystal's structure and ground state.", "In r²SCAN, a gap as narrow as this crystal's is often half the real one, or less."]}, "run_times": {"this_property": ["r²SCAN relaxation in a fixed cell for the elastic constants, 6 runs (28 atoms, 720 k-points): from 75 s to 4.3 min (both of those: 6 steps) on 16 vCPUs, summing to 17 min."]}}